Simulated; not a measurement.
{"formula": "ScNb3(PO4)6", "space_group": "R3", "property": "Seebeck coefficient against doping and temperature", "of": {"carriers": "electrons"}, "method": {"name": "Boltzmann equation at a constant relaxation time, on r²SCAN's bands with spin–orbit coupling", "program": "The DFT code and BoltzTraP2 26.3.1", "known_error": "In our only tests with gaps over 1 eV in r²SCAN, on three oxides and TiCoSb, whose gaps reach 2.2 eV, it fell short of all 14 measured coefficients, typically by a third."}, "notes": ["BoltzTraP2 interpolated the bands from 39 k-points that symmetry leaves distinct, and misses further points near the edges by about 4 meV.", "Each mass is that of one parabolic band with as many electrons and the same conductivity or Seebeck coefficient.", "The values without an axis are for grains of all orientations side by side.", "While one sign of carrier conducts, the coefficient depends on how the relaxation time changes with energy, and not on its length. The second set of values has scattering in proportion to the density of states, which in doped crystals missed measurements by more, nearly always falling short, and sometimes had the wrong sign.", "Doping only moves the Fermi level in the static crystal's bands, which is crude at 10²¹ per cm³. Phonon drag and polarons are left out, and whether the crystal can be so doped or so heated isn't calculated.", "The remaining notes are on the crystal's structure and ground state.", "In a wide-gap oxide of Ti, V, Nb, Ta, Mo or W, the gap in r²SCAN is typically 0 to 15% below the measured edge of absorption, by our tests."], "caution": "Some of these results are doubtful; see the notes after them.", "values": {"net_doping_per_cm3": [1e+18, 1e+19, 1e+20, 1e+21], "seebeck_coefficient_microvolt_per_K": {"300 K": [-733, -534, -336, -134], "600 K": [-774, -576, -377, -175], "900 K": [-797, -599, -400, -199]}, "seebeck_coefficient_with_scattering_by_density_of_states_microvolt_per_K": {"300 K": [-710, -511, -315, -130], "600 K": [-770, -572, -373, -174], "900 K": [-794, -596, -397, -196]}, "seebeck_coefficient_by_axis_microvolt_per_K": {"a": {"300 K": [-732, -534, -335, -132], "600 K": [-769, -570, -371, -169], "900 K": [-791, -593, -394, -192]}, "c": {"300 K": [-735, -537, -338, -143], "600 K": [-788, -590, -391, -192], "900 K": [-812, -613, -415, -214]}}, "conductivity_over_relaxation_time_1e18_per_ohm_m_s": {"300 K": [0.0033, 0.033, 0.33, 2.8], "600 K": [0.002, 0.02, 0.2, 1.8], "900 K": [0.0014, 0.014, 0.14, 1.3]}, "conductivity_over_relaxation_time_by_axis_1e18_per_ohm_m_s": {"a": {"300 K": [0.0037, 0.037, 0.37, 3.1], "600 K": [0.0022, 0.022, 0.22, 1.9], "900 K": [0.0015, 0.015, 0.15, 1.3]}, "c": {"300 K": [0.0026, 0.026, 0.25, 2.1], "600 K": [0.0017, 0.017, 0.17, 1.5], "900 K": [0.0013, 0.013, 0.12, 1.2]}}, "fermi_level_above_the_conduction_band_bottom_eV": {"300 K": [-0.17, -0.11, -0.05, 0.02], "600 K": [-0.39, -0.27, -0.15, -0.02], "900 K": [-0.62, -0.45, -0.27, -0.08]}, "conductivity_mass_in_electron_masses": {"300 K": [8.4, 8.4, 8.6, 10], "600 K": [14, 14, 14, 16], "900 K": [20, 20, 20, 22]}, "seebeck_mass_in_electron_masses": {"300 K": [6.4, 6.4, 6.3, 5.2], "600 K": [4.4, 4.4, 4.3, 3.9], "900 K": [3.5, 3.5, 3.5, 3.2]}, "highest_power_factor_over_relaxation_time_1e10_W_per_m_K2_s": {"300 K": 5.9, "600 K": 5.6, "900 K": 5.0}, "doping_at_that_power_factor_per_cm3": {"300 K": 5e+20, "600 K": 8e+20, "900 K": 1e+21}, "seebeck_coefficient_at_that_power_factor_microvolt_per_K": {"300 K": -192, "600 K": -199, "900 K": -199}, "gap_of_these_bands_eV": 3.47}, "structure": {"cell": {"a": 8.711, "c": 22.329}, "sites": [["Sc", "3a", 0, 0, 0.001], ["Nb", "3a", 0, 0, 0.2197], ["Nb", "3a", 0, 0, 0.5017], ["Nb", "3a", 0, 0, 0.7189], ["P", "9b", 0.0516, 0.3858, 0.7764], ["P", "9b", 0.0561, 0.6724, 0.2777], ["O", "9b", 0.0254, 0.8317, 0.2695], ["O", "9b", 0.0503, 0.2128, 0.0566], ["O", "9b", 0.0478, 0.2071, 0.7667], ["O", "9b", 0.1462, 0.4761, 0.1217], ["O", "9b", 0.1539, 0.668, 0.2211], ["O", "9b", 0.161, 0.4708, 0.8335], ["O", "9b", 0.1642, 0.7167, 0.6179], ["O", "9b", 0.1806, 0.7161, 0.3321]], "relaxed_in": "r²SCAN", "starting_structure": "a guess, made by putting other elements into another crystal's structure, and relaxing or resizing it with learned potentials"}, "ground_state": {"method": "r²SCAN", "program": "dft", "energy_above_hull_meV_per_atom": 0, "magnetic_order": "none"}, "notes_on_the_results": {"notes": ["The electrons are so heavy that they may hop rather than move in bands, which the calculation assumes.", "The bands have a gap of 3.47 eV, against a gap of 3.49 eV without spin–orbit coupling.", "Within 0.3 eV of their bottom, the conduction bands have minima at the zone-boundary point k = (0, 0, 1.5) (one valley), at Γ (one valley, in one spin–orbit branch, 0.02 eV higher), at Γ (one valley, 0.04 eV higher), at Γ (one valley, 0.13 eV higher) and further off at other points. Here k is in the reciprocal axes of the conventional cell. Valleys with a barrier of under 15 meV between them count as one. Where the coupling parts the spins, a valley that is named for a point may lie beside it.", "The highest power factor is sought among the dopings of 10¹⁷ to 10²¹ per cm³ that give the coefficient the carriers' own sign, and leave the Fermi level within 0.5 eV of the gap. At 900 K it is still rising at one of those limits."]}, "run_times": {"this_property": ["r²SCAN+SOC single point with band energies, 2 runs (34 atoms, 25 k-points): 63 s (bands at 18 k-points) and 2.6 min (bands at 49 k-points) on 16 vCPUs (Intel Xeon).", "BoltzTraP2, band interpolation and Boltzmann transport (34 atoms, 48 bands, 39 irreducible k-points): 7 s on 4 vCPUs (AMD EPYC).", "BoltzTraP2, band interpolation and search for valleys (34 atoms, 48 bands, 39 irreducible k-points): 2 s on 4 vCPUs (AMD EPYC).", "Together these used 59 vCPU-minutes."]}}